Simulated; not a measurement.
{"step": "CHCHCH* → C2H2* + CH*", "face": "η₂-CuAl(001)", "about": "Part of a network of reactions for the thermal atomic layer deposition of CuAl on itself. The slab was cut from the crystal at rev-vdW-DF2's lattice (a = 12.064, b = 4.085, c = 6.914 Å), and is 11.3 Å thick, with its lowest 70% of atoms held and Al and Cu outermost. That cell is monoclinic, with β = 124.9°. In rev-vdW-DF2 it had the lowest surface energy of 43 endings of 6 low-index faces that aren't polar, each in its smallest cell, at chemical potentials midway between those of the film's equilibria with its two neighbouring solids. In rev-vdW-DF2's tests of this slab with Cl, CO and an adatom, a finer k-mesh than the energies' moved an energy of adsorption by up to 0.02 eV (1.6%), a wider cell (where the site was the same) by 0.01 eV (1.1%), and more held layers by 0.05 eV (3.6%), where the percentages are of those energies' mean size. The film is taken to be this form of the crystal, though it may grow in another, or be amorphous.", "method": "Plane-wave PAW DFT in our DFT code. rev-vdW-DF2 made the structures and vibrations, from starts that learned potentials proposed, and r²SCAN+rVV10, optB88-vdW and RPBE are single points on those structures. optB88-vdW is close kin to rev-vdW-DF2, so their agreement shows little, and RPBE has no dispersion, so it binds large fragments too weakly. A star marks what is adsorbed. Each fragment is alone in its cell on a clean face, where a film that grows is crowded and rough. Energies are electronic, with no zero-point energy unless they say so. The slab is Al60Cu55, with its lowest 80 atoms held, in a cell of 1.23 nm² by 27.5 Å, with a dipole correction. Its k-mesh is 2×2 shifted for structures and 3×3 shifted for energies, which are extrapolated from a Gaussian smearing of 0.2 eV. Each energy had a search for lower electronic states. rev-vdW-DF2's also tested for a magnet, and the other methods have spin only where it found one. Wavenumbers are with the slab held still, so by the reduced mass the stretch of a bond to one of its atoms is too low, by up to about half where that atom is much the lighter. Reactants and products are each at their lowest found, and apart, from runs that aren't among those timed here. Atoms count as bonded within 1.22 times the sum of their covalent radii plus 0.1 Å, and hollows of different stacking aren't told apart.", "search": "The learned potential PET-MAD began 18 scans and 40 guesses with the bonds half made, and refined the lowest, which it also tried at 24 other places. Another learned potential climbed from 32 copies of the lowest tops. DFT tried 4 of the lowest paths, and a lower one may exist. Moves between sites and conformers are taken to be faster than the step. One calculator jumped between all these structures, which is the likely cause of any warning on its trajectory's energy.", "known_errors": ["Against 15 barriers of small molecules on Ru, Rh, Ir and NiAl, derived from measurements (three are those of functionals that match molecular beams, one of them RPBE), the mean absolute error was 0.41 eV (46% of the mean size) in rev-vdW-DF2, 0.50 (55%) in r²SCAN+rVV10, 0.35 (39%) in optB88-vdW and 0.16 (18%) in RPBE. On average rev-vdW-DF2 put the 7 from the gas 0.56 eV (77%) too low, the 5 splittings on the surface 0.29 eV (31%) too low and the 3 recombinations 0.28 eV (22%) too high. In rev-vdW-DF2, 29 differences between them of over 0.2 eV (0.87 on average) were 58% off, and 86% had the right sign. So rev-vdW-DF2 missed our pass mark (0.2 eV and 25%, with differences under 50% off and 85% right in sign). RPBE met it. Trends between faces are barely tested. No measured case had a halogen, a precursor or a large ligand, or was on Mo or a silicide.", "A random 162 steps were searched again on PET-MAD alone, about three times as hard and from another seed. In rev-vdW-DF2 its top was over 0.1 eV lower (about 14% of a typical barrier) in 24, and that much higher in 11. Only 10 of the lower ones were converged saddles that lead to the products, and those were at most 0.5 eV lower.", "As a test of the program alone, VASP made r²SCAN+rVV10 single points on the same structures for 1099 steps of smaller fragments without spin. Its barriers differed from our DFT code's by a mean 0.004 eV (0.6% of their mean size), and by at most 0.03."], "outcome": "The top is a saddle that was converged on DFT's forces, with a negative curvature along its mode. DFT relaxations from its two sides gave the structures before and after it. Those could stop at 0.05 eV/Å, so either may be a shelf and no true minimum.", "top_above_the_reactants_eV": {"rev-vdW-DF2": 2.12, "r²SCAN+rVV10": 2.14, "optB88-vdW": 2.14, "RPBE": 2.21, "range": "0.09 eV, 4% of their mean size (0.02 eV without RPBE)"}, "reaction_energy_eV": {"rev-vdW-DF2": 0.63, "r²SCAN+rVV10": 0.64, "optB88-vdW": 0.53, "RPBE": 0.57, "range": "0.11 eV, 19% of their mean size (0.11 eV without RPBE)", "signs": "agree"}, "rates": {"about": "By transition-state theory, at kT/h over the highest in free energy of the top and the two sides, with no tunnelling, diffusion or count of equivalent paths. Where two fragments meet, a constant is per site, and is to be multiplied by both coverages. The adsorbate's atoms vibrate harmonically on a rigid slab, with imaginary modes and those under 50 cm⁻¹ raised to that, which understates the entropy of what is loosely bound.", "°C": [200, 300, 400], "forward": {"rev-vdW-DF2_zero_point_change_to_the_top_eV": -0.09, "rev-vdW-DF2_prefactor_over_the_top_at_300_°C_per_s": "4.7e+12", "log10_rate_constant_per_s": {"rev-vdW-DF2": [-9.0, -5.2, -2.5], "r²SCAN+rVV10": [-9.2, -5.4, -2.6], "optB88-vdW": [-9.2, -5.3, -2.6], "RPBE": [-9.9, -5.9, -3.1], "range": [0.9, 0.7, 0.6], "range_without_RPBE": [0.2, 0.2, 0.1]}}, "backward": {"rev-vdW-DF2_zero_point_change_to_the_top_eV": -0.02, "rev-vdW-DF2_prefactor_over_the_top_at_300_°C_per_s": "2.7e+12", "log10_rate_constant_per_s": {"rev-vdW-DF2": [-3.3, -0.6, 1.4], "r²SCAN+rVV10": [-3.4, -0.6, 1.3], "optB88-vdW": [-4.6, -1.6, 0.5], "RPBE": [-4.8, -1.8, 0.3], "range": [1.5, 1.2, 1.1], "range_without_RPBE": [1.3, 1.0, 0.9]}}}, "in_rev-vdW-DF2": {"apart": {"CHCHCH*": "C to 2 Al; C to 1 Al and 1 Cu", "CH*": "C to 2 Al and 2 Cu", "C2H2*": "C to 1 Al (×2)"}, "along_the_path": {"before": {"eV_against_the_top_on_the_structures_mesh": -2.08, "parting_C3–C5_Å": 1.4, "bonded": "C to 2 Al; C to 1 Al and 1 Cu"}, "top": {"eV_against_the_top_on_the_structures_mesh": 0.0, "parting_C3–C5_Å": 2.04, "bonded": "C to 2 Al; C to 1 Al and 1 Cu; C to 2 Al and 1 Cu"}, "after": {"eV_against_the_top_on_the_structures_mesh": -1.51, "parting_C3–C5_Å": 4.24, "bonded": "C to 1 Al (×2); C to 2 Al and 2 Cu"}}, "at_the_top": {"bonds_to_the_slab_Å": {"C1–Al(s)": [2.06, 2.16], "C3–Cu(s)": [1.99], "C3–Al(s)": [2.22], "C5–Al(s)": [1.93, 2.1], "C5–Cu(s)": [2.05]}, "own_bonds_Å": {"C1–H2": 1.1, "C1–C3": 1.44, "C3–H4": 1.1, "C5–H6": 1.1}, "bader_charge_e": -2.77, "bader_charges_e": {"C1": -1.02, "H2": 0.01, "C3": -0.41, "H4": 0.03, "C5": -1.43, "H6": 0.06}, "work_function_eV": {"clean": 4.09, "with_it": 3.93}, "d_band_centre_of_the_bonded_atoms_when_clean_eV": -3.45, "largest_move_of_a_slab_atom_Å": 0.78, "wavenumbers_cm-1": "426i 238 290 349 388 462 517 566 681 707 797 900 1061 1108 1192 2931 2986 3025", "structure_Å": "C1 0.00 0.00 1.60; H2 -0.08 0.47 2.59; C3 -0.46 -1.36 1.58; H4 -0.96 -1.72 2.49; C5 0.69 -2.99 1.16; H6 0.74 -3.30 2.21; Al(s) 1.18 1.04 0.27; Al(s) -1.64 -0.09 0.20; Cu(s) -0.87 -2.44 -0.05; Al(s) 0.27 -4.66 -0.04; Al(s) 2.00 -2.09 0.08"}}, "notes_on_the_results": {"doubts": ["The top moves an atom of the slab by 0.78 Å, so it doesn't simply lie on the face as that was cut."]}, "run_times": ["a search for a fragment's poses with the learned potential PET-MAD (121 atoms): 692 s on 16 vCPUs (Intel Xeon).", "a search for a step's saddles with the learned potential PET-MAD (121 atoms): 1,119 s on 16 vCPUs (Intel Xeon).", "rev-vdW-DF2 search for a saddle and its ends in our DFT code, with the learned potential PET-MAD choosing the steps, 2 runs (121 atoms): 547 to 1,220 s each on 16 vCPUs (AMD EPYC).", "rev-vdW-DF2 relaxation of a slab in our DFT code (115 atoms): 109 s on 16 vCPUs (Intel Xeon).", "rev-vdW-DF2 single point on a slab in our DFT code, with a search for lower electronic states, 3 runs (115 to 121 atoms): 61 to 696 s each on 16 vCPUs (AMD EPYC, Intel Xeon).", "r²SCAN+rVV10 single point on a slab in our DFT code, with a search for lower electronic states, 2 runs (115 to 121 atoms): 171 to 231 s each on 16 vCPUs (AMD EPYC).", "optB88-vdW single point on a slab in our DFT code, with a search for lower electronic states, 2 runs (115 to 121 atoms): 82 to 266 s each on 16 vCPUs (Intel Xeon).", "RPBE single point on a slab in our DFT code, with a search for lower electronic states, 2 runs (115 to 121 atoms): 43 to 81 s each on 16 vCPUs (AMD EPYC, Intel Xeon).", "searches for saddles and their ends with a learned potential, and not DFT (121 atoms): 16 s on one shared H100.", "rev-vdW-DF2 force constants of an adsorbate by finite differences in our DFT code (121 atoms): 1,250 s on 16 vCPUs (AMD EPYC)."]}